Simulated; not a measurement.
{"formula": "Yb", "space_group": "Fm-3m", "property": "relaxed structure and ground state", "method": {"name": "rVV10", "program": "VASP 6.6.1", "in_general": "The crystal is relaxed with density functional theory in VASP, a plane-wave PAW code, using rVV10, a nonlocal van der Waals functional, with spin. DFT starts from a learned potential's guess (PET-MAD or PET-OMat) where that lies near the starting structure, and from the starting structure too where the guess goes far. A few collinear magnetic orders are tried wherever a moment survives, and the relaxation keeps the starting symmetry unless such an order lowers it. All this is at 0 K, for perfectly ordered crystals, without zero-point energy, spin–orbit coupling or a Hubbard U. VASP gives the energies, forces and stresses, and our own optimiser moves the atoms and the cell, with the stress corrected for the finite cutoff."}, "notes": ["Yb's 4f electrons are in the valence. Functionals often place such levels poorly, and we haven't tested rVV10 on them."], "structure": {"cell": {"a": 5.107}, "sites": [["Yb", "4a", 0, 0, 0]], "relaxed_in": "rVV10", "starting_structure": "a measured one from the Crystallography Open Database", "before_relaxation": {"space_group": "Fm-3m", "cell": {"a": 5.486}, "sites": [["Yb", "4a", 0, 0, 0]]}}, "values": {"volume_Å3_per_atom": 33.3, "density_g_per_cm3": 8.63, "formation_energy_eV_per_atom": 0.0, "band_gap_eV": 0.0, "magnetic_order": "none"}, "measured": ["Measured at an unlisted temperature: a = 5.486 Å (Spedding et al., Acta Crystallographica, 1956; COD 9010997). The relaxed volume is 19.3% smaller."], "notes_on_the_results": {"notes": ["Relaxed Yb: space group Fm-3m, 1 atom in the primitive cell, 33.30 Å³ per atom, 8.63 g/cm³", "Neighbours: Yb has 12 Yb at 3.61 Å [cuboctahedron].", "DFT ends in this structure both from the starting structure and from a learned potential's guess.", "Formation energy: 0.000 eV per atom, from fcc Yb (space group Fm-3m).", "Magnetism: no moments. No lower state came from starting with parallel spins.", "Band gap (rVV10): none, so it is a metal. The density of states at the Fermi level, averaged over about 0.1 eV, is 1.00 per eV per atom."]}, "run_times": {"this_calculation": ["VASP, rVV10 single point, 5 runs (1 atom): from 18 s (11×11×11 k-mesh, light settings) to 31 s (11×11×11 k-mesh, spin-polarised, light settings) on 16 vCPUs, summing to 2.0 min.", "The learned potential PET-OMat, finite-difference Hessian to precondition DFT's relaxation, 5 runs (1 atom): 4 s each on 4 vCPUs (AMD EPYC), summing to 20 s.", "VASP, rVV10 relaxation, 5 runs (1 atom): from 39 s (5×5×5 k-mesh, 3 steps) to 1.7 min (15×15×15 k-mesh, 3 steps) on 16 vCPUs, summing to 5.7 min.", "VASP, rVV10 single point with band energies (1 atom, 11×11×11 k-mesh, bands at 132 k-points): 26 s on 16 vCPUs (AMD EPYC).", "Together these used 2.2 vCPU-hours."]}}